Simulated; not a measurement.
{"guest": "F", "face": "NiSi₂(111)", "about": "F on the face and between the atoms under it. That bears on whether it gathers at the face of a growing film of NiSi2, or is buried in it. The face was cut from the crystal with a = 5.44 Å, with Si outermost.", "coverage": "5 F atoms in the cell, or 9.8 on each nm². One goes under the face while the others stay on their sites.", "method": "Plane-wave PAW DFT in VASP 6.6.1, with its usual datasets at 450 eV. rev-vdW-DF2 made the structures, from the proposals of the learned potential PET-MAD. RPBE, BEEF-vdW and r²SCAN+rVV10 are single points on those, with all lengths scaled to each one's own lattice. The face is an ideal one, in a small cell with no other defect, and energies are electronic unless they say otherwise. The slab is Ni16Si32, 10.9 Å thick with its lowest 16 atoms held, in a cell of 0.51 nm² by 24.5 Å. Its k-mesh is 3×3 for structures and 5×5 for energies, which are extrapolated from a Gaussian smearing of 0.2 eV, and have a dipole correction. The slab's runs have no spin, and each state was tested for a magnet from one start in rev-vdW-DF2. Against rev-vdW-DF2's, lengths are +0.8% in RPBE, +0.3% in BEEF-vdW, -1.0% in r²SCAN+rVV10. A depth is measured from the surface that a ball of radius 4 Å traces as it rolls over the film's nuclei. An atom is on the face where that is negative, shallow down to 2.58 Å, and deep from there to 5.16 Å.", "search": "PET-MAD relaxed 64 layers on the lone atom's sites, and DFT 2 of them. The layer is the lowest whose atoms all stay apart and on the face. The atom that goes under is PET-MAD's most weakly bound, among those whose removal moves no other by over 0.9 Å, if there are any. PET-MAD relaxed 480 starts of that atom, on the face and under it, and found 53 minima that leave the other atoms on their sites. DFT relaxed the lowest few of each zone, and also started in up to three shallow holes where PET-MAD has no minimum. A zone's state is the lowest that ended there. Any structure in which whole planes of the film had slid was set aside, even if lower, since these values are for the unfaulted film. PET-MAD then tried 96 bands between near minima, and 48 pushes of the atom. A top is the highest saddle that DFT converged on the lowest route that was found between two states, and was followed down on both sides. A route may begin at any site on the face whose depth is less than −0.8 Å, since moves along the face are taken to be easier. A lower state or route may exist, and a hop this near the face needn't have the bulk's barrier. Last, as a test, each buried state with a film atom over 0.6 Å off its clean site was shaken at random, by about 0.08 Å an atom, and relaxed again. One such shake can miss an unstable state.", "known_errors": ["Our check against measurements, mostly quoted ones, had only lone atoms in pure metals, with no halogen and only two on a lattice site. It added the interstitials' zero-point energies. For the deepest H's energy against the enthalpy of solution in the bulk, in 14 cases (H), rev-vdW-DF2 was off by a mean 0.11 eV (24% of their mean size), and by 21% in the changes between them, which met our mark. The first figure is 42% in RPBE, 52% in BEEF-vdW and 23% in r²SCAN+rVV10. For the face's state against the deepest, beside the enthalpy of segregation, in 15 cases (C, S, Si and H), rev-vdW-DF2 was off by a mean 0.29 eV (23% of their mean size), and by 56% in the changes between them, which missed our mark. The first figure is 25% in RPBE, 25% in BEEF-vdW and 30% in r²SCAN+rVV10. Those on a lattice site were off by 0.70 eV (50%) and 0.75 eV (79%), against measurements that we had marked beforehand as weak.", "For the barriers against measured ones, most of which are of diffusion in the bulk and were set beside the inner hop's, in 15 cases (C, H, N and O), rev-vdW-DF2 was off by a mean 0.24 eV (18% of their mean size), and by 34% in the changes between them, which missed our mark. The first figure is 17% in RPBE, 19% in BEEF-vdW and 19% in r²SCAN+rVV10.", "In random samples, the differences between a case's states and tops moved by a mean 0.01 eV (1% of their mean size) and at most 0.10 eV, in 174 cases, with two more k-points each way in rev-vdW-DF2. Lone atoms' formation energies then moved by a mean 0.01 eV (1% of their mean size) and at most 0.14 eV, in 171 cases. The Bader charges' grid wasn't tested.", "Our DFT code, a second code with its own datasets, differed on the energies between states and tops by a mean 0.02 eV (1% of their mean size) and at most 0.14 eV, in 122 cases, and in r²SCAN+rVV10 by a mean 0.02 eV (1% of their mean size) and at most 0.15 eV, in 122 cases. It didn't repeat the formation energies.", "On lattice sites, a larger slab moved those differences in rev-vdW-DF2 by a mean 0.11 eV (13% of their mean size) and at most 0.53 eV, in 18 cases, and the formation energies by a mean 0.09 eV (5% of their mean size) and at most 0.59 eV, in 20 cases.", "Between the atoms, a larger slab moved those differences in rev-vdW-DF2 by a mean 0.08 eV (4% of their mean size) and at most 0.37 eV, in 9 cases, and the formation energies by a mean 0.05 eV (4% of their mean size) and at most 0.20 eV, in 9 cases.", "With three times the starts, on the same potential, 1 of 119 states and 1 of 15 tops were new or over 0.05 eV lower."], "states": {"on the face": {"mean_formation_energy_eV": {"from": "HF less ½ H2, in the gas", "rev-vdW-DF2": -1.19, "RPBE": -0.97, "BEEF-vdW": -1.17, "r²SCAN+rVV10": -1.34, "range": "0.37 eV, 32% of their mean size", "signs": "agree"}, "in_rev-vdW-DF2": {"depth_Å": -1.62, "height_over_the_clean_face's_outermost_atoms_Å": 1.68, "nearest_neighbours_Å": {"Si": [1.62]}, "nearest_other_guest_Å": 2.9, "bader_charge_e": -0.81, "largest_move_of_a_film_atom_Å": 0.85, "strain_energy_of_the_film_without_its_guests_on_the_structures_mesh_eV": 1.14, "wavenumbers_cm-1": "20 94 639", "it_and_its_neighbours_Å": "F 0.00 0.00 1.68; Si 0.16 -0.17 0.08; F 2.02 3.18 1.76; F 2.02 -2.12 2.07; F -1.82 2.19 1.17; F -3.64 0.00 1.68"}}, "shallow": {"in_rev-vdW-DF2": {"depth_Å": 0.13, "height_over_the_clean_face's_outermost_atoms_Å": -0.45, "nearest_neighbours_Å": {"Si": [1.7], "Ni": [2.13]}, "nearest_other_guest_Å": 2.56, "bader_charge_e": -0.87, "largest_move_of_a_film_atom_Å": 1.6, "strain_energy_of_the_film_without_its_guests_on_the_structures_mesh_eV": 2.72, "wavenumbers_cm-1": "148 247 499"}}, "deep": {"in_rev-vdW-DF2": {"depth_Å": 5.13, "height_over_the_clean_face's_outermost_atoms_Å": -5.43, "nearest_neighbours_Å": {"Si": [2.32, 2.33, 2.36, 2.36, 2.37, 2.41, 2.42, 2.5], "Ni": [2.73, 2.75, 2.76, 2.8, 2.8, 2.82]}, "nearest_other_guest_Å": 7.34, "bader_charge_e": -0.9, "largest_move_of_a_film_atom_Å": 0.94, "strain_energy_of_the_film_without_its_guests_on_the_structures_mesh_eV": 1.22, "wavenumbers_cm-1": "140 167 205"}}}, "barriers": {"rates": "By transition-state theory for one atom, at kT/h over the highest in free energy of the top and the two states, with no tunnelling or count of equivalent paths. Only that atom vibrates, harmonically and as in rev-vdW-DF2, with modes under 50 cm⁻¹ raised to that. At a top it has the two modes across its own motion.", "°C": [200, 300, 400], "from the face to the shallow state": {"route": "PET-MAD's route has 2 saddles, of which DFT tried the highest 1.", "inward": {"rev-vdW-DF2_zero_point_change_to_the_top_eV": -0.01, "rev-vdW-DF2_prefactor_at_300_°C_per_s": "1.0e+12"}, "outward": {"no_single_barrier_or_rate": "On PET-MAD the route passes a minimum 2.7 eV under this state, at a depth of -1.1 Å, from which it has to climb 1.0 eV. If it is that deep, it would hold the atom, and the top's height wouldn't give the time that this way takes.", "top_over_this_state_eV": {"rev-vdW-DF2": 0.0, "RPBE": 0.0, "BEEF-vdW": 0.01, "r²SCAN+rVV10": -0.02, "range": "0.03 eV, of values near zero"}}, "top_in_rev-vdW-DF2": {"depth_Å": -0.19, "height_over_the_clean_face's_outermost_atoms_Å": -0.2, "nearest_neighbours_Å": {"Si": [1.74]}, "nearest_other_guest_Å": 2.52, "bader_charge_e": -0.87, "largest_move_of_a_film_atom_Å": 1.63, "strain_energy_of_the_film_without_its_guests_on_the_structures_mesh_eV": 2.38, "wavenumbers_cm-1": "197 367", "it_and_its_neighbours_Å": "F 0.00 0.00 -0.20; Si 0.94 -0.62 -1.53; F 2.97 0.67 1.77; F -1.33 2.92 2.27; F -1.04 0.46 2.05; F -2.84 -2.16 1.85"}, "minima_on_its_two_sides_in_rev-vdW-DF2": {"outer": {"is": "with a further guest on another site", "depth_Å": -1.04, "eV_against_the_top_on_the_structures_mesh": -2.38}, "inner": {"is": "shallow", "depth_Å": 0.04, "eV_against_the_top_on_the_structures_mesh": -0.01}}}, "from the shallow state to the deep state": {"route": "PET-MAD's route has 8 saddles, of which DFT tried the highest 4.", "inward": {"no_single_barrier_or_rate": "On PET-MAD the route passes a minimum 2.7 eV under this state, at a depth of -1.5 Å, from which it has to climb 4.5 eV. If it is that deep, it would hold the atom, and the top's height wouldn't give the time that this way takes.", "top_over_this_state_eV": {"rev-vdW-DF2": 1.68, "RPBE": 1.83, "BEEF-vdW": 1.81, "r²SCAN+rVV10": 1.97, "range": "0.29 eV, 16% of their mean size"}}, "outward": {"no_single_barrier_or_rate": "On PET-MAD the route passes a minimum 3.6 eV under this state, at a depth of -1.5 Å, from which it has to climb 2.8 eV. If it is that deep, it would hold the atom, and the top's height wouldn't give the time that this way takes.", "top_over_this_state_eV": {"rev-vdW-DF2": 0.63, "RPBE": 0.47, "BEEF-vdW": 0.56, "r²SCAN+rVV10": 0.59, "range": "0.16 eV, 28% of their mean size"}}, "top_in_rev-vdW-DF2": {"depth_Å": 4.0, "height_over_the_clean_face's_outermost_atoms_Å": -4.27, "nearest_neighbours_Å": {"Si": [1.75, 2.01], "Ni": [2.16]}, "nearest_other_guest_Å": 6.3, "bader_charge_e": -0.96, "largest_move_of_a_film_atom_Å": 1.09, "strain_energy_of_the_film_without_its_guests_on_the_structures_mesh_eV": 3.47, "wavenumbers_cm-1": "275 435"}, "minima_on_its_two_sides_in_rev-vdW-DF2": {"outer": {"is": "deep", "depth_Å": 3.31, "eV_against_the_top_on_the_structures_mesh": -0.09}, "inner": {"is": "deep", "depth_Å": 5.12, "eV_against_the_top_on_the_structures_mesh": -0.75}}}}, "doubts": ["Some of these results are doubtful; see the notes after them."], "notes_on_the_results": {"doubts": ["The state on the face isn't the lowest that was found. A structure with a further guest on another site lies 0.10 eV lower, in rev-vdW-DF2 on the structures' mesh, and such structures weren't sought for themselves.", "The top before the shallow state has a minimum on its outer side that lies 0.10 eV under that side's state, so the barrier from there is that much higher.", "The top before the deep state has a whole plane of the film shifted sideways by 0.3 Å, so its energy may depend on the slab's size."]}, "run_times": ["rev-vdW-DF2 single points on a crystal at several volumes in VASP (3 atoms): 471 s on 16 vCPUs (AMD EPYC).", "RPBE single points on a crystal at several volumes in VASP (3 atoms): 51 s on 16 vCPUs (AMD EPYC).", "BEEF-vdW single points on a crystal at several volumes in VASP (3 atoms): 430 s on 16 vCPUs (AMD EPYC).", "r²SCAN+rVV10 single points on a crystal at several volumes in VASP (3 atoms): 172 s on 16 vCPUs (AMD EPYC).", "a search with the learned potential PET-MAD, 9 runs (48 to 53 atoms): 17 to 6,287 s each on 16 vCPUs (AMD EPYC, Intel Xeon).", "rev-vdW-DF2 relaxation of a slab in VASP, with the learned potential PET-MAD choosing the steps, 18 runs (48 to 53 atoms): 252 to 1,751 s each on 16 vCPUs (AMD EPYC, Intel Xeon).", "rev-vdW-DF2 single point on a slab in VASP, with Bader's charges by critic2, 8 runs (48 to 53 atoms): 316 to 675 s each on 16 vCPUs (AMD EPYC, Intel Xeon).", "RPBE, BEEF-vdW and r²SCAN+rVV10 single points on a slab in VASP, 6 runs (48 to 53 atoms): 1,169 to 2,740 s each on 16 vCPUs (AMD EPYC, Intel Xeon).", "rev-vdW-DF2 test for spin in VASP (48 atoms): 600 s on 16 vCPUs (AMD EPYC).", "rev-vdW-DF2 test for spin, force constants of a guest, and single point without it in VASP, 6 runs (53 atoms): 1,084 to 1,469 s each on 16 vCPUs (AMD EPYC, Intel Xeon).", "rev-vdW-DF2 search for a saddle in VASP, with the learned potential PET-MAD choosing the steps, 5 runs (53 atoms): 607 to 1,037 s each on 16 vCPUs (AMD EPYC, Intel Xeon).", "rev-vdW-DF2 relaxations from a saddle's two sides in VASP, with the learned potential PET-MAD choosing the steps, 2 runs (53 atoms): 1,697 to 2,140 s each on 16 vCPUs (AMD EPYC, Intel Xeon).", "rev-vdW-DF2 band between two minima in VASP, with the learned potential PET-MAD choosing the steps (53 atoms): 2,419 s on 32 vCPUs (Intel Xeon).", "rev-vdW-DF2 relaxation of a molecule, and its single points in four functionals, in VASP, 2 runs (2 atoms): 132 to 278 s each on 16 vCPUs (AMD EPYC, Intel Xeon)."]}